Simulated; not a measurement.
{"formula": "Hf6NiGa2", "space_group": "P-62m", "property": "plasma frequency and Fermi velocity", "method": {"name": "r²SCAN", "program": "The DFT code and BoltzTraP2 26.3.1", "known_error": "In our tests on 28 metals, its plasma frequencies missed the measured ones by 13% in the median and were mostly too high, most of all in the magnets Fe and FeSn, at 1.7 and 2.6 times the measured."}, "notes": ["BoltzTraP2 interpolated the bands from 266 irreducible k-points. The sums over the Fermi surface are at 300 K, without spin–orbit coupling. The plasma frequency is Drude's, unscreened. All electrons are taken to have one mean free path λ, which isn't calculated. Correlations that make electrons heavier are left out."], "values": {"plasma_frequency_eV": 3.93, "rms_fermi_velocity_1e5_m_per_s": 3.68, "resistivity_times_mean_free_path_1e-16_ohm_m2": 12.8, "lowest_plasma_frequency_eV": 2.02, "highest_plasma_frequency_eV": 6.17, "resistivity_times_mean_free_path_along_best_axis_1e-16_ohm_m2": 5.61, "resistivity_times_mean_free_path_along_worst_axis_1e-16_ohm_m2": 36.0}, "structure": {"cell": {"a": 7.72, "c": 3.343}, "sites": [["Hf", "3f", 0.4018, 0, 0], ["Hf", "3g", 0.7475, 0, 0.5], ["Ni", "1a", 0, 0, 0], ["Ga", "2d", "1/3", "2/3", 0.5]], "relaxed_in": "r²SCAN", "starting_structure": "a calculated one from the Open Quantum Materials Database"}, "ground_state": {"method": "r²SCAN", "program": "dft", "energy_above_hull_meV_per_atom": 0, "magnetic_order": "none"}, "notes_on_the_results": {"notes": ["The plasma frequency is 2.02 eV in the ab plane and 6.17 along c, with a root mean square of 3.93.", "The resistivity times λ is 36.0 × 10⁻¹⁶ Ω m² in the ab plane and 5.61 along c, with a harmonic mean of 12.8."]}, "run_times": {"this_property": ["r²SCAN single point with band energies (9 atoms, 300 k-points, bands at 56 k-points): 28 s on 4 vCPUs (AMD EPYC).", "r²SCAN single point with band energies, 4 runs (9 atoms, 300 k-points): from 19 s (bands at 132 k-points) to 53 s (bands at 320 k-points) on 16 vCPUs, summing to 2.1 min.", "BoltzTraP2, band interpolation and Boltzmann transport, 3 runs (9 atoms, 9 bands): from 5 s (56 irreducible k-points) to 6 s (132 irreducible k-points) on 4 vCPUs (Intel Xeon), summing to 16 s.", "Together these used 37 vCPU-minutes."]}}